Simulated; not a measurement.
{"formula": "C6H8MnN8O4", "space_group": "Pnnm", "property": "band gap", "method": {"name": "HSE06, without phonons or spin–orbit coupling", "program": "dft", "known_error": "In our tests on eight chalcogenides of divalent manganese, HSE06 missed the measured gap by 0.3 eV on average, and was about 1 eV too narrow in the one oxide."}, "notes": ["Whether the gap is direct is judged in the zone of the magnetic cell, which is twice as large as the crystal's primitive cell and folds its bands.", "Excitations within a partly filled d shell can absorb light far below this gap.", "The remaining notes are on the crystal's structure and ground state.", "r²SCAN+rVV10 can choose the wrong magnetic order, or give one to a crystal that really has none."], "values": {"band_gap_eV": 3.5, "gap_type": "direct", "least_direct_gap_eV": 3.5}, "structure": {"cell": {"a": 5.598, "b": 14.326, "c": 7.051}, "sites": [["Mn", "2a", 0, 0, 0], ["C", "4f", 0, 0.5, 0.3899], ["C", "4g", 0.1597, 0.2944, 0], ["C", "4g", 0.1608, 0.7902, 0], ["O", "8h", 0.1976, 0.4898, 0.3086], ["N", "4g", 0.0239, 0.1534, 0], ["N", "4g", 0.0839, 0.7012, 0], ["N", "4g", 0.2287, 0.2069, 0], ["N", "4g", 0.2398, 0.6248, 0], ["H", "4g", 0.2758, 0.3546, 0], ["H", "4g", 0.3484, 0.8082, 0], ["H", "8h", 0.2058, 0.5847, 0.1165]], "relaxed_in": "r²SCAN+rVV10", "starting_structure": "a measured one from the Crystallography Open Database"}, "ground_state": {"method": "r²SCAN+rVV10", "program": "dft", "energy_above_hull_meV_per_atom": 259, "band_gap_eV": 1.7, "magnetic_order": "antiferromagnetic"}, "run_times": {"this_property": ["HSE06 single point with band energies (108 atoms, 4 k-points, bands at 6 k-points, spin-polarised): 4.6 min on 32 vCPUs (Intel Xeon)."]}}